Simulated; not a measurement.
{"formula": "Ba2AuN", "space_group": "R-3m", "property": "Seebeck coefficient against doping and temperature", "of": {"carriers": "electrons"}, "method": {"name": "Boltzmann equation at a constant relaxation time, on r²SCAN's bands with spin–orbit coupling and without rVV10", "program": "The DFT code and BoltzTraP2 26.3.1", "known_error": "In our tests on 18 doped crystals with gaps under 1 eV in r²SCAN, it missed 76 measured coefficients by 24 μV/K in the median, and nine in ten by under 100."}, "notes": ["BoltzTraP2 interpolated the bands from 409 k-points that symmetry leaves distinct, and misses further points near the edges by about 1 meV.", "Each mass is that of one parabolic band with as many electrons and the same conductivity or Seebeck coefficient. Those are of the electrons alone, and count the undoped crystal's own among them.", "The values without an axis are for grains of all orientations side by side.", "While one sign of carrier conducts, the coefficient depends on how the relaxation time changes with energy, and not on its length. The second set of values has scattering in proportion to the density of states, which in doped crystals missed measurements by more, nearly always falling short, and sometimes had the wrong sign.", "The highest power factor is sought among the dopings of 10¹⁷ to 10²¹ per cm³ that give the coefficient the carriers' own sign, and leave the Fermi level within 0.5 eV of the gap.", "Doping only moves the Fermi level in the static crystal's bands, which is crude at 10²¹ per cm³. Phonon drag and polarons are left out, and whether the crystal can be so doped or so heated isn't calculated."], "caution": "Some of these results are doubtful; see the notes after them.", "values": {"net_doping_per_cm3": [1e+18, 1e+19, 1e+20, 1e+21], "seebeck_coefficient_microvolt_per_K": {"300 K": [-429, -237, -86, -29], "600 K": [-492, -332, -156, -57], "900 K": [-215, -334, -210, -83]}, "seebeck_coefficient_with_scattering_by_density_of_states_microvolt_per_K": {"300 K": [-372, -184, -46, -2], "600 K": [-456, -268, -95, -5], "900 K": [-363, -306, -137, -13]}, "seebeck_coefficient_by_axis_microvolt_per_K": {"a": {"300 K": [-430, -238, -87, -30], "600 K": [-498, -334, -158, -60], "900 K": [-245, -344, -213, -88]}, "c": {"300 K": [-427, -235, -83, -25], "600 K": [-476, -327, -151, -48], "900 K": [-141, -308, -202, -68]}}, "conductivity_over_relaxation_time_1e18_per_ohm_m_s": {"300 K": [0.11, 1.1, 9.2, 60], "600 K": [0.1, 0.93, 8.5, 58], "900 K": [0.5, 0.99, 7.7, 54]}, "conductivity_over_relaxation_time_by_axis_1e18_per_ohm_m_s": {"a": {"300 K": [0.12, 1.1, 10, 68], "600 K": [0.11, 1.0, 9.4, 66], "900 K": [0.53, 1.1, 8.6, 62]}, "c": {"300 K": [0.09, 0.88, 7.5, 44], "600 K": [0.084, 0.76, 6.8, 42], "900 K": [0.43, 0.8, 6.0, 38]}}, "undoped_seebeck_coefficient_microvolt_per_K": {"600 K": -225, "900 K": -177}, "undoped_seebeck_coefficient_with_scattering_by_density_of_states_microvolt_per_K": {"600 K": -545, "900 K": -367}, "undoped_seebeck_coefficient_by_axis_microvolt_per_K": {"a": {"600 K": -271, "900 K": -211}, "c": {"600 K": -120, "900 K": -96}}, "undoped_conductivity_over_relaxation_time_1e18_per_ohm_m_s": {"600 K": 0.033, "900 K": 0.47}, "undoped_conductivity_over_relaxation_time_by_axis_1e18_per_ohm_m_s": {"a": {"600 K": 0.034, "900 K": 0.5}, "c": {"600 K": 0.029, "900 K": 0.41}}, "undoped_carriers_of_each_sign_per_cm3": {"600 K": 2.5e+17, "900 K": 4.2e+18}, "fermi_level_above_the_conduction_band_bottom_eV": {"300 K": [-0.06, 0.0, 0.11, 0.4], "600 K": [-0.19, -0.07, 0.09, 0.39], "900 K": [-0.22, -0.15, 0.04, 0.36]}, "conductivity_mass_in_electron_masses": {"300 K": [0.26, 0.27, 0.3, 0.47], "600 K": [0.3, 0.3, 0.33, 0.49], "900 K": [0.34, 0.34, 0.37, 0.52]}, "seebeck_mass_in_electron_masses": {"300 K": [0.61, 0.61, 0.65, 0.96], "600 K": [0.65, 0.66, 0.7, 0.96], "900 K": [0.72, 0.72, 0.76, 0.97]}, "highest_power_factor_over_relaxation_time_1e10_W_per_m_K2_s": {"300 K": 7.5, "600 K": 21, "900 K": 41}, "doping_at_that_power_factor_per_cm3": {"300 K": 4e+19, "600 K": 2e+20, "900 K": 4e+20}, "seebeck_coefficient_at_that_power_factor_microvolt_per_K": {"300 K": -134, "600 K": -118, "900 K": -121}, "gap_of_these_bands_eV": 0.66}, "structure": {"cell": {"a": 4.027, "c": 23.524}, "sites": [["Ba", "6c", 0, 0, 0.23], ["Au", "3a", 0, 0, 0], ["N", "3b", 0, 0, 0.5]], "relaxed_in": "r²SCAN+rVV10", "starting_structure": "a calculated one from the Alexandria database"}, "ground_state": {"method": "r²SCAN+rVV10", "program": "dft", "energy_above_hull_meV_per_atom": 39, "magnetic_order": "none"}, "notes_on_the_results": {"notes": ["The undoped crystal's own electrons and holes change the coefficient by 10 μV/K or more up to 10¹⁸ per cm³ at 600 K and up to 10¹⁹ at 900 K, and the second set's often at heavier doping and lower temperature too. Those values hang on the gap, and on giving electrons and holes the same relaxation time. r²SCAN usually makes a gap too narrow. HSE06 gives these bands a gap of 0.93 eV.", "The bands have a gap of 0.66 eV, against a gap of 0.71 eV without spin–orbit coupling.", "Within 0.3 eV of their bottom, the conduction bands have minima at the zone-boundary point k = (0.5, 0, 0.5) (3 valleys) and at the zone-boundary point k = (0, 0, 1.5) (one valley, 0.23 eV higher). Here k is in the reciprocal axes of the conventional cell. Valleys with a barrier of under 15 meV between them count as one.", "The undoped values hang on the gap, and the coefficient above all on the assumption that electrons and holes have the same relaxation time. At 300 K the gap is too wide for the sums to give them.", "The remaining notes are on the crystal's structure and ground state.", "At its size, the gap in r²SCAN+rVV10 is typically 20 to 40% too narrow, by our tests, and can be under half the real one."]}, "run_times": {"this_property": ["r²SCAN single point, 2 runs (4 atoms): 8 s (100 k-points) and 9 s (392 k-points) on 4 vCPUs (AMD EPYC).", "r²SCAN single point with band energies, 3 runs (4 atoms, 242 k-points): from 7 s (bands at 19 k-points) to 14 s (bands at 150 k-points) on 4 vCPUs (AMD EPYC), summing to 30 s.", "r²SCAN+SOC single point with band energies, 2 runs (4 atoms, 196 k-points): 20 s (bands at 27 k-points) and 28 s (bands at 48 k-points) on 4 vCPUs (Intel Xeon).", "r²SCAN+SOC single point with band energies, 2 runs (4 atoms, 196 k-points): 9 s (bands at 126 k-points) and 13 s (bands at 236 k-points) on 16 vCPUs (AMD EPYC).", "BoltzTraP2, band interpolation and Boltzmann transport (4 atoms, 5 bands, 409 irreducible k-points): 17 s on 4 vCPUs (AMD EPYC).", "BoltzTraP2, band interpolation and search for valleys (4 atoms, 5 bands, 409 irreducible k-points): 15 s on 4 vCPUs (AMD EPYC).", "Together these used 14 vCPU-minutes."]}}